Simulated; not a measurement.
{"film": "amorphous In–Zn oxide (In:Zn = 1:3)", "defect": "an oxygen vacancy", "method": "Plane-wave PAW DFT in VASP 6.6.1, with the potentials In_d, Ga_d_GW, Zn, O and H, at 450 eV, in a periodic amorphous cell of about 72 metal atoms, made self-consistent at the one k-point (¼, ¼, ¼). Each run begins with a rough one in PBEsol, which in a charged cell gives a BRMIX warning, as it starts from neutral atoms. Every run is a single point at a structure that r²SCAN relaxed in our DFT code, in a cell that a learned potential had quenched. A defect's structure is a minimum from a search about one site. It needn't be the lowest there, nor its charge the stable one. The cell has one defect for about 100 O, and a uniform background cancels any charge. Its O are matched to the perfect film's by the least movement, which also names any vacant site, and a distance from the defect is from the nearest of that site and its H. r²SCAN and LAK are meta-GGAs, and HSE06 is a screened hybrid. A shift is a core electron's binding energy, as XPS sees it, less its element's mean in the perfect cell. An initial-state shift has no hole, and is that of the depth of r²SCAN's 1s level, for the metals too. A shift with the hole comes from the cost in total energy of taking an electron from one atom's O 1s, In 3d, Ga 2p or Zn 2p shell and out of the cell, while the valence electrons relax, without spin, and the atoms and the other core electrons are held. That cost less the 1s level's depth is set against its mean over eight O, or two atoms of that metal, drawn at random from the perfect cell, and the difference is added to the initial-state shift. A defect's cell is aligned with the perfect one on the levels of the half of the atoms that lie furthest from the defect. The atoms described are any hydroxyl's O, the nearest metal to any H on metal and, where electrons are trapped, the nearby metal or pair of metals whose spheres gain most s electrons in r²SCAN. Beside an H, those must also match the metals that hold the electrons in our DFT code. If that leaves no O or no metal, the most changed one is added, which is that within 4 Å whose 1s level the defect moves most, up or down. In, Ga and Zn count as bonded to O within 2.65, 2.35 and 2.5 Å, and to H within 2.45, 2.2 and 2.25, and H to O within 1.3.", "film's_making": "The film is modelled by 7 cubic, periodic and stoichiometric cells of 153 atoms, with no surface and no hydrogen of their own. A learned potential cooled each from a melt, at 30 K/ps from 1,900 to 700 K, at no pressure. Most compositions were cooled more slowly, but those like this one then tend to crystallise. 3 more of this film's cells were dropped for beginning to crystallise. r²SCAN relaxed the cells to zero pressure, though a cube keeps a shear stress of about 1 GPa, and aged them: it put a vacancy (neutral, and +2) or a proton at each O, or a hydride beside each metal atom, relaxed, undid that and relaxed again, and kept any form that was over 0.04 eV lower with no O–O or metal–metal bond. A wider search can still find lower ones. A sputtered or ALD film isn't made so, and its structure may differ.", "known_errors": "An initial-state shift can have the wrong sign beside a defect: in our first 450 or so defects, r²SCAN's hole added 0.4 to 1.0 eV at a hydroxyl, and took 0.3 to 1.0 eV from a metal with trapped electrons, 0.2 ± 0.1 from a hydride's metal and 0.1 ± 0.2 from an O beside a vacancy. Beside a charged defect that was alone, with no free carriers, the shifts would be roughly 0.2 eV higher for each positive charge and lower for each negative one, which can be 100% of them, and that isn't added. The few drawn atoms leave the zero of the shifts with a hole unsure by about 0.04 eV, or 8% of a shift of 0.5 eV. In five defects' cells, a cutoff of 600 eV or four k-points moved r²SCAN's shifts by at most 0.01 eV, or 2% of their mean size. Between gases, such shifts were within about 5% of those of PySCF with all electrons, though each metal had only two or three gases. No larger cell was tried, and no second code has repeated a film.", "lab_check": "Against hydroxyls' measured O 1s shifts in eight crystalline hydroxides and oxyhydroxides, r²SCAN's were 14% (0.16 eV) off on average, mostly too small, which passes our bar of 25%. LAK's and HSE06's were 12% off. In amorphous InGaZnO₄, ZnGa₂O₄ and ZnAl₂O₄, seven separations of O 1s from a metal's line, less the same in that metal's own oxide, were 92% (0.23 eV) off in r²SCAN, which misses that bar, though the sources themselves scatter by 0.1 to 0.3 eV. The shifts of metal–metal bonds in GaSe and InSe had the right sign and were 33% too small, but are too few for a test. No shift at a vacancy or a hydride was checked.", "series": "XPS shifts: oxygen vacancies in amorphous In–Zn oxide (In:Zn = 1:3)", "cell": {"name": "cell 4, site 100, from a later search", "atoms_with_no_defect": "In18 Zn54 O81", "side_Å": 12.36, "film's_density_g/cm³": 6.03}, "charge": "+2", "metals_about_the_vacant_site_in_the_perfect_film": "InZn3", "atoms_within_4_Å_of_the_defect_or_described_below,_by_their_numbers_in_this_cell,_xyz_in_Å": "the vacant site: 0.00 0.00 0.00; O 126: 0.91 1.18 -1.22; Zn 27: 0.92 -0.61 -1.99; In 10: -1.14 1.92 -0.58; O 96: -1.54 1.27 1.50; Zn 39: 1.62 -1.41 1.46; Zn 63: -1.45 -0.61 2.21; Zn 68: 1.92 1.90 0.41; O 146: -0.26 -2.22 -1.59; O 110: -2.23 0.41 -1.73; O 116: 2.63 0.22 1.16; O 89: 0.19 -1.66 2.60; O 131: -2.45 -1.72 0.95; In 11: -2.37 -1.78 -1.29; O 120: 0.35 3.22 0.37; Zn 18: -0.31 2.82 2.25; O 112: 2.71 -2.45 0.30; O 80: 0.00 -0.46 -3.79; O 124: 2.69 -1.26 -2.50; In 8: 1.12 3.01 -2.31", "atoms": [{"line": "O 1s of atom 126", "is": "the most changed O within 4 Å", "neighbours_(and_how_many_O_each_metal_has)": "Zn at 1.95 Å (4 O), Zn at 2.05 Å (5 O), In at 2.14 Å (4 O), In at 2.27 Å (6 O)", "from_the_defect_Å": 1.93, "in_the_perfect_film": "Zn at 1.98 Å (4 O), Zn at 1.98 Å (4 O), In at 2.07 Å (5 O), Zn at 2.14 Å (5 O)", "moved_from_there_Å": 0.98, "initial-state_shift_in_r²SCAN_eV": 0.45, "of_which_the_change_from_the_perfect_film_eV": 0.88, "shift_with_the_hole_eV": {"r²SCAN": 0.35, "LAK": 0.37, "HSE06": 0.38}}, {"line": "Zn 2p of atom 39", "is": "the most changed metal within 4 Å", "neighbours": "O at 1.85, 1.90 and 1.94 Å; nearest metal Zn at 2.73 Å", "from_the_defect_Å": 2.59, "in_the_perfect_film": "O at 1.93, 1.95, 1.98 and 2.04 Å; nearest metal Zn at 2.69 Å", "moved_from_there_Å": 0.54, "initial-state_shift_in_r²SCAN_eV": 0.61, "of_which_the_change_from_the_perfect_film_eV": 0.79, "shift_with_the_hole_eV": {"r²SCAN": 0.48, "LAK": 0.46, "HSE06": 0.53}}], "other_atoms_within_4_Å": {"columns": "the atom (and its neighbours), its distance from the defect in Å, its initial-state shift in r²SCAN, and the change in that from the perfect film, in eV", "rows": ["Zn 27 (4 O, was 5 O) 2.28 -0.07 0.41", "In 10 (6 O) 2.30 0.37 0.04", "O 96 (InZn3) 2.49 0.47 0.26", "Zn 63 (4 O) 2.71 0.15 0.30", "Zn 68 (5 O, was 4 O) 2.73 0.19 0.43", "O 146 (In3Zn) 2.74 0.09 0.40", "O 110 (In3Zn) 2.85 0.48 0.18", "O 116 (InZn3) 2.88 0.12 0.26", "O 89 (InZn3) 3.09 0.39 0.35", "O 131 (In2Zn2) 3.14 0.02 0.04", "In 11 (6 O) 3.24 0.10 0.04", "O 120 (In2Zn2, was In3Zn2) 3.26 0.05 -0.10", "Zn 18 (5 O) 3.62 0.16 -0.06", "O 112 (InZn3) 3.67 -0.07 0.01", "O 80 (In2Zn2) 3.82 -0.13 0.09", "O 124 (InZn3) 3.89 0.02 0.24", "In 8 (4 O, was 5 O) 3.96 0.22 0.42"]}, "initial-state_shifts_in_r²SCAN_of_the_cell's_80_O": {"mean_change_from_the_perfect_film_of_the_11_within_4_Å_eV": 0.24, "greatest_eV": {"here": 0.77, "at_the_same_sites_in_the_perfect_film": 0.7}, "number_over_+0.8_eV": {"here": 0, "at_the_same_sites_in_the_perfect_film": 0}}, "rough_addition_to_the_shifts_beside_the_defect_if_it_were_alone,_with_no_background_or_free_carriers,_as_a_point_charge_in_the_film's_calculated_static_permittivity_eV": 0.41, "mean_seconds_for_one_hole_on_16_vCPUs,_with_the_last_two_starting_from_r²SCAN's_orbitals": {"the start in PBEsol": 258, "r²SCAN": 414, "LAK": 643, "HSE06": 2736}, "run_times": ["r²SCAN ground state, with core levels and field gradients, in VASP, 2 runs (152 to 153 atoms): 417 to 566 s each on 16 vCPUs (AMD EPYC).", "single points with a core hole in r²SCAN, then LAK, then HSE06, in VASP, 2 runs (152 atoms): 3,855 to 4,247 s each on 16 vCPUs (AMD EPYC).", "LAK ground state, with core levels and field gradients, in VASP (152 atoms): 352 s on 16 vCPUs (AMD EPYC).", "HSE06 ground state, with core levels and field gradients, in VASP (152 atoms): 2,223 s on 16 vCPUs (AMD EPYC)."]}